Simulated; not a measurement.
{"subject": "Segregation of Al in place of Sc to the coincidence interface of Al3Sc(111) with two sheets of graphene", "series": ["Guests in place of Sc at the coincidence interface of Al3Sc(111) with two sheets of graphene, in which the guest changes", "Al in place of Sc at the interfaces of Al3Sc (L12), in which the other material or the faces that meet changes"], "method": "Plane-wave PAW r²SCAN+rVV10, at a cutoff of 390 eV, with no spin–orbit coupling, zero-point energy or entropy. The periodic cell has 136 sites and one guest for every 0.87 nm² of the interface, 10.0 Å from its images. Its size is fixed, and its second interface, whose atoms are held, is 15.6 Å away across the Al3Sc. The learned potential PET-MAD proposed forms at the interface from 30 starts. r²SCAN+rVV10 relaxed 3 of those forms, mostly the likeliest to be lowest. The perfect crystal, in a cell of 108 sites, was searched likewise. A guest beside a vacancy wasn't tried, and a large one may lie lower there. Nor was it tried on the sites of the C or inside that, where it may lie lower. Relaxations ran to 0.015 eV/Å, looser than the program's default, on 4 k-points with a Gaussian smearing of 0.25 eV. Each energy is a single point on 28 k-points, at a smearing of 0.15 eV, with a search for lower electronic states, extrapolated to no smearing. In those the program solves a few k-points and interpolates to the rest, which isn't its default, and the search's trials take a coarser mesh. The other cells' meshes are about as dense. The other methods are such single points on r²SCAN+rVV10's lowest structures, scaled to their own volume of Al3Sc: rev-vdW-DF2 (390 eV, lengths × 1.0035) and RPBE+D4 (390 eV, lengths × 0.9961). Neighbours are an element's atoms up to 1.25 times as far as its nearest. A segregation energy is a form's energy less that of the guest's lowest form in the perfect crystal, so a negative one means that the interface binds it. Whether the guest would dissolve or precipitate isn't tested.", "known_errors": "In our tests on 6 cases at interfaces, twice the area moved the lowest segregation energy by 0.04 eV on average (8% of the mean size, and at most 0.11 eV), and the change in the work of separation by 0.07 eV on average (8% of the mean size, and at most 0.18 eV). Harder searches on other potentials found a form over 0.05 eV lower, in the bulk or at the interface, in none of 20 random cases, and on the faces in 4 of 20. None of those tests had a compound wire or SiO2. ", "lab_check": "Too few measurements could be compared to pass or fail our segregation energies at interfaces. Against the only one, a loosely measured enthalpy at Al's interface with Al₂O₃, r²SCAN bound the guest too weakly, by 57% of the measured size.", "clean_interface": {"method": "r²SCAN+rVV10", "surface_cells_of_wire_and_partner": [3, 16], "angle_between_their_shortest_lattice_vectors_deg": 30.0, "wire_strain_percent": 0, "partner_principal_strains_percent": [1.8, 1.8], "wire_thickness_A": 15.6, "partner_thickness_A": 7.0, "wire_atoms_in_a_full_layer": 12, "wire_atoms_added_at_the_interface": 0, "wires_outer_layers": [{"atoms": 12, "spacing_from_the_partners_first_layer_A": 3.65}], "pairs_across_the_interface": {"Al-C": {"shortest_A": 3.61}, "Sc-C": {"shortest_A": 3.73}}, "work_of_separation_J_m2": 0.34, "work_of_parting_one_layer_within_the_wire_J_m2": 2.62, "found_by": "learned potentials' searches over translations and the number of the wire's formula units, with the lowest forms relaxed in r²SCAN+rVV10. The orientation and termination were chosen, and the interface was kept sharp."}, "in_the_perfect_crystal": [{"form": "in place of Sc", "r²SCAN+rVV10": {"site_without_the_guest": {"neighbours": "12 Al at a mean 2.89 Å", "Voronoi_volume_A3": 17.0}, "guest_to_neighbours_A": {"Al": [2.84, 2.84, 2.84, 2.84, 2.84, 2.84, 2.84, 2.84, 2.84, 2.84, 2.84, 2.84]}, "guest_Voronoi_volume_A3": 16.2, "largest_move_of_the_host_A": 0.05, "guest_Bader_charge_e": 0.21}}], "at_the_interface": [{"form": "in place of Sc, 1.9 Å from the plane", "such_places_per_nm2": 1.16, "r²SCAN+rVV10": {"site_without_the_guest": {"neighbours": "9 Al at a mean 2.88 Å and 10 C at a mean 4.28 Å", "Voronoi_volume_A3": 20.9}, "guest_to_neighbours_A": {"Al": [2.85, 2.85, 2.86, 2.86, 2.86, 2.86, 2.95, 2.96, 2.96], "C": [3.54, 3.81, 3.82, 3.85, 4.31, 4.32, 4.33, 4.35, 4.36, 4.37]}, "guest_Voronoi_volume_A3": 20.9, "largest_move_of_the_host_A": 0.09, "guest_Bader_charge_e": 0.16, "segregation_energy_eV": -0.95}}, {"form": "in place of Sc, 1.9 Å from the plane", "such_places_per_nm2": 1.16, "r²SCAN+rVV10": {"site_without_the_guest": {"neighbours": "9 Al at a mean 2.88 Å and 10 C at a mean 4.28 Å", "Voronoi_volume_A3": 20.9}, "guest_to_neighbours_A": {"Al": [2.85, 2.85, 2.85, 2.86, 2.86, 2.86, 2.95, 2.96, 2.96], "C": [3.54, 3.81, 3.81, 3.87, 4.29, 4.29, 4.34, 4.34, 4.4, 4.4]}, "guest_Voronoi_volume_A3": 21.0, "largest_move_of_the_host_A": 0.13, "guest_Bader_charge_e": 0.16, "segregation_energy_eV": -0.95}}, {"form": "in place of Sc, 1.9 Å from the plane", "such_places_per_nm2": 1.16, "r²SCAN+rVV10": {"site_without_the_guest": {"neighbours": "9 Al at a mean 2.88 Å", "Voronoi_volume_A3": 20.9}, "guest_to_neighbours_A": {"Al": [2.85, 2.85, 2.85, 2.86, 2.86, 2.86, 2.94, 2.94, 2.94], "C": [3.8, 3.82, 3.85, 3.88, 3.91, 3.93, 4.48, 4.51, 4.56, 4.62, 4.67, 4.7]}, "guest_Voronoi_volume_A3": 20.9, "largest_move_of_the_host_A": 0.19, "guest_Bader_charge_e": 0.16, "segregation_energy_eV": -0.92}}], "lowest_form": {"segregation_energy_eV": {"r²SCAN+rVV10": -0.95, "rev-vdW-DF2": -0.86, "RPBE+D4": -0.7}, "agreement": "The methods agree on the sign. In r²SCAN+rVV10, rev-vdW-DF2 and RPBE+D4 the interface binds the guest. They span 0.25 eV, or 26% of the largest."}, "cohesion": {"method": "The cell is parted between its two materials by 13 Å of vacuum, with a dipole correction, and relaxed. The change in the work of separation is the guest's energy on the faces less that in its lowest form at the interface (Rice and Wang's measure), so a positive one strengthens it and a negative one embrittles it. This is ideal brittle parting, with no plasticity, and it matters only as far as the guest gathers there. r²SCAN+rVV10 relaxed 3 of the potential's forms on the faces. The two materials stay joined at the cell's second interface.", "lab_check": "This sort missed its lab check, of the sign of a guest's effect on adhesion. With the guest in the lowest form that counted on either face, r²SCAN (in some cases r²SCAN+rVV10) had the right sign in 12 of 13 cases where it lowers a measured adhesion, and in 6 of 11 where it raises one (3 of 11 before we found values on oxides' faces unsound, and stopped counting them). With the guest kept on the wire's face those were 9 of 13 and 9 of 11. Most of the measurements are loose, and a bare face can be far more reactive than a real one.", "doubts": ["Some of these results are doubtful; see the notes after them."], "with_the_guest_on_the_face_of_the_wire": {"form": "in place of Sc, in the outermost plane of the face of Al3Sc", "r²SCAN+rVV10": {"site_without_the_guest": {"neighbours": "9 Al at a mean 2.87 Å"}, "guest_to_neighbours_A": {"Al": [2.85, 2.86, 2.86, 2.86, 2.86, 2.86, 2.95, 2.95, 2.95]}, "largest_move_of_the_host_A": 0.12, "guest_Bader_charge_e": 0.14, "change_in_work_function_eV": -0.06, "segregation_energy_eV": -0.93}, "change_in_work_of_separation_eV_per_guest": {"r²SCAN+rVV10": 0.02, "rev-vdW-DF2": 0.04, "RPBE+D4": 0.04}, "at_this_coverage": {"r²SCAN+rVV10": {"J_m2": 0.0, "percent_of_the_clean_work": 1.1}}, "agreement": "In r²SCAN+rVV10, rev-vdW-DF2 and RPBE+D4 the value is within 0.05 eV of zero."}, "with_the_guest_on_the_face_of_the_other_material": {"form": "2.1 Å beyond the outermost plane of the face of C, with one Sc site left empty on the other face", "r²SCAN+rVV10": {"site_without_the_guest": {"neighbours": "9 Al at a mean 2.87 Å"}, "guest_to_neighbours_A": {"C": [2.54, 2.54, 2.54, 2.54, 2.54, 2.55]}, "largest_move_of_the_host_A": 0.15, "guest_Bader_charge_e": 0.83, "change_in_work_function_eV": -0.85, "segregation_energy_eV": 2.46}, "change_in_work_of_separation_eV_per_guest": {"r²SCAN+rVV10": 3.42, "rev-vdW-DF2": 2.83, "RPBE+D4": 3.54}, "at_this_coverage": {"r²SCAN+rVV10": {"J_m2": 0.63, "percent_of_the_clean_work": 186.3}}, "agreement": "The methods agree on the sign. In r²SCAN+rVV10, rev-vdW-DF2 and RPBE+D4 it raises the work of this parting, which isn't the easiest. They span 0.71 eV, or 20% of the largest."}, "notes_on_the_results": {"doubts": ["In RPBE+D4, on the faces, the program questioned a state or an energy (dispersion_reference_change)."]}}, "structure": {"about": "The lowest form at the interface, relaxed in r²SCAN+rVV10, in Å, from the guest outwards. The interface is normal to z.", "cell": [[8.655, 4.997, 0.0], [-8.655, 4.997, 0.0], [0.0, 0.0, 22.606]], "atoms": "Al 0.00 0.00 0.00; Al 1.43 -2.46 -0.12; Al 2.85 -0.01 -0.13; Al -2.85 -0.01 -0.12; Al -1.44 -2.46 -0.13; Al 1.42 2.48 -0.12; Al -1.42 2.48 -0.13; Al 0.00 1.65 -2.45; Al 1.43 -0.83 -2.45; Al -1.44 -0.83 -2.45; C 0.05 0.02 3.54; C -0.67 -1.23 3.55; C -0.67 1.27 3.55; C 1.50 0.02 3.55; Sc 2.93 1.69 -2.59; Sc 0.00 -3.39 -2.59; Sc -2.93 1.69 -2.59; C -2.11 -1.23 3.55; C -2.11 1.27 3.55; C 0.05 -2.48 3.55; C 0.05 2.52 3.55; C 2.22 -1.23 3.55; C 2.22 1.27 3.55; C -2.83 0.02 3.55; C 1.50 -2.48 3.55; C 1.50 2.52 3.55; Al 4.27 -2.46 -0.07; Al -4.28 -2.46 -0.07; Al 0.00 4.94 -0.06; Al 1.43 4.13 -2.52; Al 2.86 -3.31 -2.52; Al -1.43 4.13 -2.52; Al 4.30 -0.83 -2.52; Al -4.30 -0.83 -2.52; Al -2.87 -3.31 -2.52; Al -1.44 0.83 -4.89; Al 1.44 0.83 -4.89; Al 0.00 -1.67 -4.89; C -2.83 -2.48 3.55; C -0.67 -3.73 3.55; C -2.83 2.52 3.55; C -0.67 3.77 3.55; C 3.66 -1.23 3.55; C 3.66 1.27 3.55; C -2.11 -3.73 3.54; C -4.27 0.02 3.56; C -2.11 3.77 3.54; C 4.38 0.02 3.54; Sc 5.77 0.00 -0.21; Sc -5.77 0.00 -0.21; Sc 0.00 3.32 -4.90; Sc -2.88 -1.67 -4.90; Sc 2.88 -1.67 -4.90; C -4.27 -2.48 3.55; C -4.27 2.52 3.55; C -5.00 -1.23 3.56; C -5.00 1.27 3.56; Al -2.88 3.33 -4.91; Al 2.89 3.33 -4.91; Al 4.33 0.82 -4.91; Al -4.33 0.82 -4.91; C 5.82 0.02 3.53; C -0.71 1.23 6.88; C 0.73 1.23 6.88; C -1.44 -0.02 6.88; C 1.45 -0.02 6.88; C -0.71 -1.27 6.88; C 0.73 -1.27 6.88; Sc 0.00 -0.01 -7.25; C -6.44 -1.23 3.56; C -1.44 2.48 6.89; C -6.44 1.27 3.56; C 1.45 2.48 6.89; C -2.88 -0.02 6.89; C 2.89 -0.02 6.89; C -1.44 -2.52 6.89; C 1.45 -2.52 6.89; Al -1.44 2.49 -7.27; Al 1.44 2.49 -7.27; Al -2.88 -0.01 -7.27; Al 2.89 -0.01 -7.27; Al 1.44 -2.51 -7.27; Al -1.44 -2.51 -7.27; C -2.88 2.48 6.90; C -3.60 1.23 6.90; C -0.72 3.73 6.90; C 2.89 2.48 6.90; C 0.73 3.73 6.90; C 3.61 1.23 6.90; C -3.60 -1.27 6.90; C -0.71 -3.77 6.90; C -2.88 -2.52 6.90; C 3.61 -1.27 6.90; C 0.73 -3.77 6.90; C 2.89 -2.52 6.90; C -7.16 0.02 3.56; C -5.04 1.23 6.90; C 5.05 1.23 6.90; C -5.04 -1.27 6.90; C 5.06 -1.27 6.90; Al -7.21 0.82 -4.91; Al 7.21 0.82 -4.91; Al 0.00 4.99 -7.27; Al 4.33 2.49 -7.27; Al -4.33 2.49 -7.27; C -5.76 -0.02 6.90; C 5.78 -0.02 6.90; Sc -5.77 -0.01 -7.27; Sc 5.77 -0.01 -7.27; C -8.60 0.02 3.55; Al 0.00 1.63 -9.66; Al -1.42 -0.83 -9.66; Al 1.43 -0.83 -9.66; C -7.21 -0.02 6.90; C 7.22 -0.02 6.90; Sc -2.88 1.65 -9.60; Sc 2.89 1.65 -9.60; Sc 0.00 -3.35 -9.60; Al -4.34 -0.83 -9.66; Al 4.35 -0.83 -9.66; Al -1.41 0.80 10.51; Al 1.42 0.80 10.51; Al 0.01 -1.65 10.51; Sc 0.01 3.31 10.65; Sc -2.88 -1.69 10.65; Sc 2.89 -1.69 10.65; Al -5.77 1.62 -9.66; Al 5.77 1.62 -9.66; Al -4.35 0.80 10.50; Al 4.36 0.80 10.50; Al -7.19 -0.83 -9.66; Al 7.20 -0.84 -9.66; Al -5.76 -1.66 10.50; Al 5.77 -1.66 10.50; Al -7.18 0.80 10.50; Al 7.20 0.80 10.50"}, "run_times": ["r²SCAN+rVV10 stresses of the perfect crystal, for its lattice, in the DFT code (4 atoms): 7 s on 16 vCPUs (AMD EPYC).", "relaxations with the learned potential PET-MAD, which propose the guest's sites, 3 runs (108 to 136 atoms): 45 to 171 s each on 16 vCPUs (AMD EPYC, Intel Xeon).", "r²SCAN+rVV10 relaxation, 12 runs (108 to 136 atoms): 70 to 698 s each on 8 vCPUs (AMD EPYC, Intel Xeon).", "r²SCAN+rVV10 single point, with a search for lower electronic states, in the DFT code, 2 runs (108 atoms): 335 to 352 s each on 8 vCPUs (AMD EPYC).", "rev-vdW-DF2 stresses of the perfect crystal, for its lattice, in the DFT code (4 atoms): 7 s on 16 vCPUs (AMD EPYC).", "rev-vdW-DF2 single point, with a search for lower electronic states, in the DFT code, 2 runs (108 atoms): 116 to 263 s each on 8 vCPUs (AMD EPYC, Intel Xeon).", "RPBE+D4 stresses of the perfect crystal, for its lattice, in the DFT code (4 atoms): 8 s on 16 vCPUs (AMD EPYC).", "RPBE+D4 single point, with a search for lower electronic states, in the DFT code, 2 runs (108 atoms): 75 to 159 s each on 8 vCPUs (AMD EPYC).", "r²SCAN+rVV10 single point, with a search for lower electronic states, in the DFT code, 4 runs (136 atoms): 21 to 37 s each on one H200.", "r²SCAN+rVV10 single point, with a search for lower electronic states, in the DFT code, 3 runs (136 atoms): 266 to 459 s each on 16 vCPUs (AMD EPYC).", "rev-vdW-DF2 single point, with a search for lower electronic states, in the DFT code, 5 runs (136 atoms): 15 to 27 s each on one H200.", "RPBE+D4 single point, with a search for lower electronic states, in the DFT code, 5 runs (136 atoms): 15 to 18 s each on one H200."]}